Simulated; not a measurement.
{"formula": "Cs2KGdF6", "space_group": "I4/m", "property": "Mössbauer parameters", "of": {"nucleus": "155Gd"}, "method": {"name": "r²SCAN", "program": "dft", "known_error": "In our tests its isomer shifts missed 17 measured ones by 0.02 mm/s on average, of a range of 0.7."}, "notes": ["The parameters are for atoms at rest. Velocities are for the γ ray of 86.5 keV. The coupling is eQVzz, for the ground level's tabulated quadrupole moment Q of +1270 mb (Stone, IAEA, INDC(NDS)-0833, 2021).", "The isomer shift is against a source in SmPd₃, from the density at the nucleus by a straight line that is fitted to the measured shifts of 17 sites. Thirteen of those sites are in closely related silicides, and none is in an oxide. In our tests on three metals, Vzz was 0.4 to 1.6 times the measured one.", "Spin–orbit coupling is left out, which can move the gradients at and beside Gd. In our tests it moved some heavy elements' by next to nothing, and Bi's in Bi₂Se₃ by over half.", "The gradients are those of the magnetic state, whose order, uneven filling of the orbitals or slight distortion can give a site a gradient or an asymmetry that the structure's symmetry forbids.", "The remaining notes are on the crystal's structure and ground state.", "The gap of a halide in r²SCAN is typically 25 to 35% too narrow, by our tests.", "r²SCAN can choose the wrong magnetic order, or give one to a crystal that really has none."], "caution": "The crystal's structure or ground state is in some doubt; see the notes after the results.", "structure": {"cell": {"a": 6.675, "c": 9.617}, "sites": [["Cs", "4d", 0, 0.5, 0.25], ["K", "2a", 0, 0, 0], ["Gd", "2b", 0, 0, 0.5], ["F", "4e", 0, 0, 0.2693], ["F", "8h", 0.2242, 0.3154, 0]], "relaxed_in": "r²SCAN", "starting_structure": "a calculated one from the Open Quantum Materials Database"}, "values": {"sites": {"Gd": {"isomer_shift_mm_per_s": 0.54, "quadrupole_coupling_mm_per_s": 0.27, "Vzz_1e21_V_per_m2": 0.61, "asymmetry": 0.0, "Vzz_axis": "along c (towards a neighbouring F)"}}}, "ground_state": {"method": "r²SCAN", "program": "dft", "energy_above_hull_meV_per_atom": 0, "magnetic_order": "ferromagnetic", "kind_of_order_is_decided_in_this_method": false}, "notes_on_the_results": {"notes": ["No hyperfine field is given, since in our tests at Eu and Gd its contact part was 3 to 8 times the whole measured field.", "The remaining notes are on the crystal's structure and ground state.", "The crystal's relaxation began in space group P-1 with 10 atoms in the primitive cell, and ended within 0.03 Å of the higher symmetry of space group I4/m.", "The magnetic order is undecided, since the lowest states are too close to rank with confidence."]}, "run_times": {"this_property": ["r²SCAN single point with electric field gradients (10 atoms, 6×6×6 k-mesh, spin-polarised): 32 s on 16 vCPUs (AMD EPYC)."]}}